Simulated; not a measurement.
{"formula": "PaTe3", "space_group": "P2_1/m", "property": "electric field gradients and quadrupole couplings", "method": {"name": "r²SCAN+rVV10", "program": "dft", "known_error": "In our tests on 74 crystals, none a known magnet or with a U, 83 quadrupole couplings lay typically 10% from the measured ones, but small ones can be far off, and in four salts with nearly degenerate d orbitals Fe's Mössbauer splittings were mostly 1.6 to 3 times too large."}, "notes": ["The gradients are for atoms at rest. Vzz is the tensor's principal value of largest size. A site's number counts its element's sites in the structure's order.", "Spin–orbit coupling is left out, which can move the gradients at and beside Pa and Te. In our tests it moved some heavy elements' by next to nothing, and Bi's in Bi₂Se₃ by over half.", "The gradients are those of the magnetic state, whose order, uneven filling of the orbitals or slight distortion can give a site a gradient or an asymmetry that the structure's symmetry forbids. Where it makes a site's atoms differ, the largest is given.", "The remaining notes are on the crystal's structure and ground state.", "Few compounds of Pa have been made, so a missing competing phase is likelier than usual.", "A partly filled 5f shell has several states in r²SCAN, and a calculation can end in one that is up to 0.1 eV per atom above the lowest, with another gap and another ranking of the magnetic orders. In our tests, r²SCAN's volumes for metals with moments on uranium, plutonium or americium ran from 6% too small to 15% too large.", "The ground state's moments on protactinium are the spins alone, without the orbital moments that spin–orbit coupling brings. The real moments on protactinium, and their order, may be quite different, and in many such metals they vanish.", "DFT can miss strong correlation in the 5f bands of protactinium, so the real states at the Fermi level may be quite different.", "r²SCAN+rVV10 can give a metal moments that are too large, or that the real one lacks, and can choose the wrong order."], "structure": {"cell": {"a": 6.055, "b": 4.19, "c": 10.336, "beta": 98.22}, "sites": [["Pa", "2e", 0.2092, 0.25, 0.3317], ["Te", "2e", 0.0804, 0.25, 0.8357], ["Te", "2e", 0.586, 0.25, 0.8385], ["Te", "2e", 0.7357, 0.25, 0.4419]], "relaxed_in": "r²SCAN+rVV10", "starting_structure": "a calculated one from the Alexandria database"}, "values": {"sites": {"Pa": {"Vzz_1e21_V_per_m2": null}, "Te1": {"Vzz_1e21_V_per_m2": 51.6, "asymmetry": 0.05, "Vzz_axis": "towards a neighbouring Te"}, "Te2": {"Vzz_1e21_V_per_m2": 51.9, "asymmetry": 0.05, "Vzz_axis": "towards a neighbouring Te"}, "Te3": {"Vzz_1e21_V_per_m2": 5.4, "asymmetry": 0.05, "Vzz_axis": "along a"}}}, "ground_state": {"method": "r²SCAN+rVV10", "program": "dft", "energy_above_hull_meV_per_atom": 0, "magnetic_order": "ferromagnetic"}, "notes_on_the_results": {"notes": ["In 10²¹ V/m², Vzz comes out as −19.9 (asymmetry 0.41) at Pa. That isn't given as a value, since the f shell may be partly filled, and this calculation can't be relied on for which of its orbitals are filled.", "By Löwdin's projections, Te1's p orbital along the axis of Vzz holds 1.12 electrons, and the two across it 1.50 each on average; Te2's p orbital along the axis of Vzz holds 1.12 electrons, and the two across it 1.50 each on average; Te3's p orbital along the axis of Vzz holds 1.40 electrons, and the two across it 1.43 each on average. These counts move charge from anions to cations, so they compare only between sites with like neighbours, and to about 0.03 electron. In our tests such counts followed large changes of a gradient, but not always those of about 10%.", "The remaining notes are on the crystal's structure and ground state.", "Spin–orbit coupling takes the ground state's largest spin moment from 0.25 to 0.03 μB."]}, "run_times": {"this_property": ["r²SCAN+rVV10 single point with electric field gradients, 2 runs (8 atoms, spin-polarised): 2.2 min (720 k-points) and 21 min (1,560 k-points) on 16 vCPUs (Intel Xeon).", "r²SCAN+rVV10 single point (8 atoms, 336 k-points, spin-polarised): 68 s on 16 vCPUs (Intel Xeon).", "Together these used 6.5 vCPU-hours."]}}